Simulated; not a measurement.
{"formula": "Mg3BiN", "space_group": "Pm-3m", "property": "point defect", "of": {"defect": "Al on Mg's site"}, "method": {"name": "HSE06 supercell at one k-point, with the atoms held where r²SCAN left them after a search in PBEsol, and corrected for its size", "program": "VASP 6.6.1, with our DFT code for the band gap and the permittivities, and pydefect 0.10.1 for the correction"}, "notes": ["Charges from +1 to −1 were calculated, in a supercell of 50 atoms whose images lie 9.8 Å apart. There, at one mean-value k-point, away from Γ, VASP relaxed ten defect structures with PBEsol, and then, with r²SCAN, the best at each charge that the defect held. A relaxation stops, often at its first step in the second functional, once it is predicted to gain under 4 meV more in the first or 8 meV in the second, and that gain is counted. One that runs out of steps may have up to 50 meV left. The size correction (after Kumagai and Oba) uses a static permittivity of 27.", "Only the nearest neighbours are listed, so longer bonds may be left out.", "A shallow level's depth isn't the hybrid's own, since the model takes its mass and permittivity from the study in r²SCAN.", "The remaining notes are on the crystal's structure and ground state.", "Without spin–orbit coupling, the gap in r²SCAN of a compound of Pb, Bi or Po can be far wider than the real one, as it is in PbTe and Bi₂Te₃.", "With spin–orbit coupling a gap in r²SCAN is usually too narrow, so it needn't be nearer the real one than the gap without."], "structure": {"cell": {"a": 4.396}, "sites": [["Mg", "3c", 0, 0.5, 0.5], ["Bi", "1a", 0, 0, 0], ["N", "1b", 0.5, 0.5, 0.5]], "relaxed_in": "r²SCAN", "starting_structure": "a calculated one from the Open Quantum Materials Database"}, "values": {"host_band_gap_eV": 1.26, "stable_charges": [1, 0], "transition_levels": [{"charges": "+1/0", "above_valence_band_eV": 1.26, "below_conduction_band_eV": 0.0, "kind": "shallow donor"}]}, "ground_state": {"method": "r²SCAN", "program": "our DFT code", "energy_above_hull_meV_per_atom": 0, "magnetic_order": "none"}, "notes_on_the_results": {"notes": ["VASP then ran HSE06 on two of the defect's structures and on the perfect cell, with the atoms held. Those are the states that were stable in r²SCAN or might become so, and the hybrid hasn't tested any other charge. The valence-band top is the perfect cell's highest level, moved by r²SCAN's step from its k-point to the true top, and the gap of 1.3 eV is HSE06's by our DFT code. These values leave out spin–orbit coupling, which narrows the ground state's gap by 0.41 eV.", "As the Fermi level rises through the gap, the defect's charge goes from +1 to 0. (+1/0) is shallow: no deeper state of its electron was found, and a hydrogen-like model with a calculated band mass of 0.23 free-electron masses binds it by under 0.01 eV. No negative state was found to be stable in the gap.", "Counting from the valence-band top, the study from r²SCAN's energies, in the same gap, has (+1/0) shallow, under 0.01 eV from the conduction-band bottom by a hydrogen-like model.", "At a charge of +1, it has 2 N at 1.93 Å and 4 Bi at 3.12 Å, where Mg had 2 N at 2.20 Å and 4 Bi at 3.11 Å."], "on_the_method": {"known_error": "Twenty donors' levels were 0.13 eV from measured ones on average, but the eight deeper than 0.1 eV were 0.3 off and the worst 1.2."}}, "run_times": {"this_property": ["Our DFT code, r²SCAN single point (5 atoms, 108 k-points): 5 s on 4 vCPUs (AMD EPYC).", "Our DFT code, HSE06 single point with band energies (5 atoms, 256 k-points, bands at 3 k-points): 24 s on 16 vCPUs (Intel Xeon).", "Our DFT code, r²SCAN single point with band energies (5 atoms, 256 k-points, bands at 4 k-points): 8 s on 4 vCPUs (Intel Xeon).", "Our DFT code, r²SCAN DFPT Γ-point phonons, permittivity and Born charges with their ground state (5 atoms, 256 k-points, 2,048-point k-mesh for the density and further k-points of its own for the field's response): 2.0 min on 4 vCPUs (Intel Xeon).", "pydefect, finite-size charge corrections, 11 runs: 1 to 2 s each on 4 vCPUs, summing to 21 s.", "Its runs, timed or not, include those on the perfect crystal, and the semilocal search for the defect's structures."]}}